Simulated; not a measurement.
{"formula": "TiTaCu", "space_group": "P4/nmm", "property": "relaxed structure and formation energy", "method": {"name": "r²SCAN", "program": "dft", "known_error": "On alloys and other crystals with few anions or none in our tests, it missed measured formation enthalpies by 0.05 eV per atom and volumes by 1.5% on average. Its competing phases and elements may have used any of our builds. Put on one zero, their energies agreed within 0.13 meV per atom in nine of ten, but about one magnetic run in fifty ended in another state."}, "notes": ["A learned potential took the relaxation's first steps, and DFT finished it. No distortion of lower symmetry was looked for, except any that an order of spins or orbitals brings, so the crystal may be unstable against one.", "The values with spin–orbit coupling rest on a further run, with no atom moved. All the others leave it out.", "The hull is built from a list of measured and predicted phases of these elements, in the same method. Most of those were relaxed by a learned potential and then loosely by DFT, which in a few left the potential's cell as it was.", "In our tests the cohesive energies of 22 transition metals missed by 0.4 eV per atom on average, and a compound carries its elements' errors in proportion.", "The states at the Fermi level are averaged over about 0.1 eV.", "The formation energy is relative to ω-Ti (lower in r²SCAN than its usual form), bcc Ta and fcc Cu.", "Our list of phases has no other structure of this formula, so none was compared."], "values": {"formation_energy_eV_per_atom": -0.062, "energy_above_hull_meV_per_atom": 37, "cohesive_energy_eV_per_atom": 5.57, "band_gap_eV": 0.0, "states_at_fermi_level_per_eV_per_atom": 0.89, "unenhanced_sommerfeld_coefficient_mJ_per_K2_per_mol_of_atoms": 2.1, "density_g_per_cm3": 10.46, "volume_Å3_per_atom": 15.47, "magnetic_order": "none", "formation_energy_with_spin_orbit_eV_per_atom": -0.065, "band_gap_with_spin_orbit_eV": 0.0, "states_at_fermi_level_with_spin_orbit_per_eV_per_atom": 0.92, "dimensions_of_bonding": 3, "is_polar": false, "nearest_neighbours_Å": {"Cu–Cu": 2.6, "Ti–Cu": 2.66, "Ta–Ta": 2.81}, "neighbours": {"Ti": "5 Cu at 2.66 Å, 5 Ta (4 at 2.81 and 1 at 3.32 Å) and 4 Ti at 3.20 Å", "Ta": "8 Ta (4 at 2.81 and 4 at 3.20 Å), 5 Ti (4 at 2.81 and 1 at 3.32 Å) and 1 Cu at 3.06 Å", "Cu": "4 Cu at 2.60 Å, 5 Ti at 2.66 Å and 1 Ta at 3.06 Å"}, "lowest_mixture_of_other_formulas": [{"formula": "TiCu", "space_group": "P4/nmm", "share_of_atoms": 0.667, "formation_energy_eV_per_atom": -0.143, "structure_is_from": "the Materials Project"}, {"formula": "Ta", "space_group": "P-42_1m", "share_of_atoms": 0.333, "formation_energy_eV_per_atom": -0.01, "lies_below_the_elements_reference": true, "structure_is_from": "the Materials Project"}], "energy_above_that_mixture_meV_per_atom": 37}, "structure": {"origin_choice": 2, "cell": {"a": 3.205, "c": 9.037}, "sites": [["Ti", "2c", 0.25, 0.25, 0.2243], ["Ta", "2c", 0.25, 0.25, 0.5915], ["Cu", "2c", 0.25, 0.25, 0.9299]], "relaxed_in": "r²SCAN", "before_relaxation": {"source": "a calculated one from the Alexandria database", "space_group": "P4/nmm", "origin_choice": 2, "cell": {"a": 3.227, "c": 9.089}, "sites": [["Ti", "2c", 0.25, 0.25, 0.2264], ["Ta", "2c", 0.25, 0.25, 0.5908], ["Cu", "2c", 0.25, 0.25, 0.9294]]}}, "notes_on_the_results": {"notes": ["The relaxed crystal is itself among the listed phases, one from Alexandria.", "No lower state came from starting with parallel or opposed spins."]}, "run_times": {"relaxation_and_ground_state": ["The learned potential PET-MAD, first guess at the structure, which DFT may not use (6 atoms): 15 s on 4 vCPUs (Intel Xeon).", "r²SCAN single point, 18 runs: from 5 s (6 atoms, 324 k-points, spin-polarised, light settings) to 34 s (12 atoms, 200 k-points, spin-polarised, light settings) on 4 vCPUs, summing to 4.0 min.", "r²SCAN relaxation (6 atoms, 392 k-points, 7 steps): 4 s on one H100 GPU.", "r²SCAN single point with band energies (6 atoms, 432 k-points, bands at 211 k-points): 8 s on 4 vCPUs (AMD EPYC 9R45).", "r²SCAN single point with density of states (6 atoms, 200 k-points, 1,600-point k-mesh for the density of states): 7 s on 4 vCPUs (AMD EPYC 9R45).", "r²SCAN+SOC single point with density of states (6 atoms, 200 k-points, 1,600-point k-mesh for the density of states): 21 s on 4 vCPUs (AMD EPYC 9R45).", "Together these used 19 vCPU-minutes and 4 s of an H100."]}}